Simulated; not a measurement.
{"formula": "Sr3V0.5Mn1.5O7", "space_group": "I4/mmm", "property": "random alloy", "of": {"alloy": "Sr3(V1-xMnx)2O7", "x": 0.75}, "method": {"name": "r²SCAN+U (U = 1.7 eV on Mn and 1 eV on V) on a special quasirandom cell of 96 atoms, at 0 K and without the entropy of mixing; the gap is HSE06's without spin–orbit coupling, from that cell's highest filled level to its lowest empty one", "program": "The DFT code, and icet 4.0 for the arrangement", "known_error": "In our tests on 44 magnetic insulators of 3d metals, HSE06 missed the measured gap, mostly an edge of absorption, by 0.7 eV on average, and was usually too wide."}, "notes": ["The gap is that of one small arrangement, whose outermost levels may lie on a few atoms, so it can differ in a larger cell.", "In our tests two codes' mixing energies differed by up to 1.3 meV per atom, which here would be 0.04 eV in the interaction parameter.", "HSE06 can hold up the moments of an open d shell, and open a false gap in a compound that is really a metal, or make a real gap far too wide.", "r²SCAN+U can choose the wrong magnetic order for an end member, or give one to a crystal that really has none.", "The cell holds only 4 V atoms, so it is a rough stand-in for a random alloy.", "The distances are means over each shared site's 6 nearest atoms.", "The formation energy is relative to fcc Sr (ferromagnetic in r²SCAN, unlike the real metal; the moments lower that metal by about 8 meV per Sr atom), Mn's fitted energy, V's fitted energy and O₂'s fitted energy."], "caution": "Some of these results are doubtful; see the notes after them.", "values": {"band_gap_eV": 1.76, "mixing_energy_meV_per_atom": -11.2, "interaction_parameter_eV_per_shared_site": -0.359, "formation_energy_eV_per_atom": -2.746, "net_spin_moment_μB_per_atom": null, "mean_sizes_of_spin_moments_in_atomic_spheres_μB": {"Mn": 2.69}, "density_g_per_cm3": 5.4, "volume_Å3_per_atom": 12.37, "volume_above_vegards_law_percent": 1.5, "mean_nearest_neighbour_distances_Å": {"V–O": 1.89, "Mn–O": 1.94}}, "structure": {"cell": {"a": 3.859, "c": 19.948}, "sites": [["Sr", "2a", 0, 0, 0], ["Sr", "4e", 0, 0, 0.1831], [{"V": 0.25, "Mn": 0.75}, "4e", 0, 0, 0.4034], ["O", "2b", 0, 0, 0.5], ["O", "4e", 0, 0, 0.3082], ["O", "8g", 0, 0.5, 0.0956]], "relaxed_in": "r²SCAN+U", "starting_structure": "one between the relaxed Sr3V2O7 and Sr3Mn2O7, both begun in the structure of Sr3V2O7, which is a measured one from the Crystallography Open Database"}, "ground_state": {"method": "r²SCAN+U", "program": "dft", "energy_above_hull_meV_per_atom": 39}, "notes_on_the_results": {"notes": ["Those differ slightly, which adds to the error of any difference between the runs, and can by itself fail a check.", "Among measured and predicted phases the hull is of Sr7Mn4O15 (P2_1/c), Sr3V2O8 (R-3m) and Sr2Mn2O5 (Pbam), and lies 50 meV per atom below the end members in this structure, from which the mixing energy is taken.", "The cell's spins were started in the antiferromagnetic order that was found for Sr3Mn2O7, with its ions' orbitals filled as in the end members. No other start was tried, so a lower state may exist, and a real alloy's spins may be disordered. The mixing energy is taken from each end member's own lowest state, which for Sr3V2O7 is antiferromagnetic.", "The cell's net moment of 0.02 μB per atom doesn't count as a value, since it depends on how this one arrangement shares the atoms between the two directions of spin.", "A U can give moments to a compound with one d electron that really has none, as it does the metal SrVO₃, and VO₂, whose ions really pair. An end member here has similarly small moments, so the alloy's values may share that doubt.", "The structure is the supercell's average, in Sr3V2O7's symmetry, and the atoms lie up to 0.15 Å from its sites. A learned potential took the relaxation's first steps, and DFT finished it."]}, "run_times": {"this_property": ["The learned potential PET-OMat, first guess at the structure, which DFT may not use, 2 runs (12 atoms): 10 to 11 s each on 4 vCPUs (AMD EPYC).", "r²SCAN+U single point, 20 runs: from 7 s (12 atoms, 243 k-points, light settings) to 2.6 min (24 atoms, 160 k-points, spin-polarised) on 4 vCPUs, summing to 13 min.", "r²SCAN+U single point, 3 runs (24 atoms, 100 k-points, spin-polarised, light settings): 7 to 10 s each on 16 vCPUs (AMD EPYC), summing to 25 s.", "r²SCAN+U search for the lowest filling of the orbitals, 6 runs (spin-polarised, light settings): from 14 s to 29 min (both of those: 24 atoms, 15 k-points) on 4 vCPUs, summing to 54 min.", "r²SCAN+U relaxation, 2 runs (spin-polarised): 48 s (12 atoms, 256 k-points, 14 steps) and 75 s (24 atoms, 64 k-points, 7 steps) on 4 vCPUs.", "r²SCAN+U relaxation, 5 runs (24 atoms, spin-polarised): from 24 s (64 k-points, 3 steps) to 91 s (128 k-points, 2 steps) on 16 vCPUs, summing to 4.8 min.", "r²SCAN+U single point, 3 runs: from 9 s (12 atoms, 243 k-points, light settings) to 56 s (24 atoms, 36 k-points, spin-polarised) on 4 vCPUs, summing to 1.9 min.", "r²SCAN+U single point (24 atoms, 100 k-points, spin-polarised, light settings): 18 s on 16 vCPUs (AMD EPYC).", "r²SCAN+U single point with band energies, 2 runs (24 atoms, 189 k-points, spin-polarised): 38 s (bands at 12 k-points) and 97 s (bands at 100 k-points) on 4 vCPUs (Intel Xeon 6975P-C).", "r²SCAN+U single point, 12 runs (12 atoms, spin-polarised): from 10 s (72 k-points) to 22 s (243 k-points, light settings) on 4 vCPUs (AMD EPYC), summing to 2.8 min.", "r²SCAN+U single point, 12 runs (spin-polarised): from 10 s (24 atoms, 100 k-points, light settings) to 10 min (96 atoms, 48 k-points) on 16 vCPUs (AMD EPYC), summing to 13 min.", "r²SCAN+U relaxation, 3 runs (spin-polarised): from 13 s (12 atoms, 256 k-points, 6 steps) to 9.3 min (96 atoms, 3×3×3 k-mesh, 6 steps) on 16 vCPUs (AMD EPYC), summing to 9.7 min.", "r²SCAN+U single point with band energies, 6 runs (spin-polarised): from 16 s (24 atoms, 189 k-points, bands at 23 k-points) to 19 min (96 atoms, 48 k-points, bands at 107 k-points) on 16 vCPUs (AMD EPYC), summing to 43 min.", "The learned potential PET-OMat, relaxations of the shaken end members, with the choice of their supercell (96 atoms): 62 s on 4 vCPUs (AMD EPYC).", "icet and the learned potential PET-OMat, search for a special quasirandom structure, and its relaxation to start DFT from (96 atoms): 60 s on 4 vCPUs (AMD EPYC).", "r²SCAN+U relaxation, unconverged, 2 runs (96 atoms, 3×3×3 k-mesh, spin-polarised, 7 steps): 15 to 17 min each on 16 vCPUs (AMD EPYC).", "HSE06 single point with band energies (96 atoms, 8 k-points, bands at 3 k-points, spin-polarised): 7.5 min on 32 vCPUs (AMD EPYC).", "Together these used 37 vCPU-hours.", "Its runs, timed or not, include those on its pure end members."]}}